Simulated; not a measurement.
{"formula": "Sc2Ti3Ge4", "space_group": "P2_1/c", "property": "relaxed structure and formation energy", "method": {"name": "r²SCAN", "program": "dft", "known_error": "On alloys and other crystals with few anions or none in our tests, it missed measured formation enthalpies by 0.05 eV per atom and volumes by 1.5% on average. Its competing phases and elements may have used any of our builds. Put on one zero, their energies agreed within 0.13 meV per atom in nine of ten, but about one magnetic run in fifty ended in another state."}, "notes": ["A learned potential took the relaxation's first steps, and DFT finished it. No distortion of lower symmetry was looked for, except any that an order of spins or orbitals brings, so the crystal may be unstable against one.", "The hull is built from a list of measured and predicted phases of these elements, in the same method. Most of those were relaxed by a learned potential and then loosely by DFT, which in a few left the potential's cell as it was.", "In our tests the cohesive energies of 22 transition metals missed by 0.4 eV per atom on average, and a compound carries its elements' errors in proportion.", "The states at the Fermi level are averaged over about 0.1 eV.", "A label such as Ti1 counts that element's sites, in the structure's order.", "The formation energy is relative to hcp Sc (ferromagnetic in r²SCAN, unlike the real metal; the moments lower that metal by about 40 meV per Sc atom), ω-Ti (lower in r²SCAN than its usual form) and diamond Ge.", "Our list of phases has no other structure of this formula, so none was compared."], "caution": "Some of these results are doubtful; see the notes after them.", "structure": {"cell": {"a": 6.981, "b": 6.984, "c": 6.785, "beta": 109.83}, "sites": [["Sc", "4e", 0.3106, 0.1733, 0.44], ["Ti", "2a", 0, 0, 0], ["Ti", "4e", 0.2476, 0.6748, 0.2543], ["Ge", "4e", 0.0113, 0.1328, 0.6375], ["Ge", "4e", 0.4185, 0.5362, 0.6514]], "relaxed_in": "r²SCAN", "before_relaxation": {"source": "a calculated one from the Alexandria database", "space_group": "P2_1/c", "cell": {"a": 7.006, "b": 6.995, "c": 6.807, "beta": 109.9}, "sites": [["Sc", "4e", 0.3125, 0.1713, 0.4397], ["Ti", "2a", 0, 0, 0], ["Ti", "4e", 0.2468, 0.6758, 0.2533], ["Ge", "4e", 0.0134, 0.1341, 0.6389], ["Ge", "4e", 0.4174, 0.5355, 0.6491]]}}, "values": {"formation_energy_eV_per_atom": -0.86, "energy_above_hull_meV_per_atom": 0, "cohesive_energy_eV_per_atom": 5.04, "band_gap_eV": 0.0, "states_at_fermi_level_per_eV_per_atom": 0.64, "unenhanced_sommerfeld_coefficient_mJ_per_K2_per_mol_of_atoms": 1.5, "density_g_per_cm3": 5.59, "volume_Å3_per_atom": 17.29, "magnetic_order": "ferromagnetic", "kind_of_order_is_decided_in_this_method": true, "net_moment_μB_per_formula_unit": 1.64, "dimensions_of_bonding": 3, "is_polar": false, "nearest_neighbours_Å": {"Ti–Ge": 2.55, "Sc–Ge": 2.74}, "neighbours": {"Sc": "7 Ge at 2.74 to 3.02 Å, 4 Ti (1 at 3.26, 2 at 3.27 and 1 at 3.36 Å) and 3 Sc (1 at 3.47 and 2 at 3.56 Å)", "Ti1": "6 Ge (2 at 2.65, 2 at 2.72 and 2 at 2.76 Å), 4 Ti (2 at 3.02 and 2 at 3.04 Å) and 4 Sc at 3.27 Å", "Ti2": "6 Ge at 2.55 to 2.73 Å, 2 Ti at 3.02 and 3.04 Å and 2 Sc at 3.26 and 3.36 Å", "Ge1": "5 Ti at 2.55 to 2.72 Å, 1 Ge at 2.60 Å and 3 Sc (1 at 2.74, 1 at 2.85 and 1 at 3.02 Å)", "Ge2": "4 Ti at 2.56 to 2.76 Å, 1 Ge at 2.71 Å and 4 Sc at 2.75 to 2.98 Å"}, "lowest_mixture_of_other_formulas": [{"formula": "Ti5Ge4", "space_group": "Pnma", "share_of_atoms": 0.6, "formation_energy_eV_per_atom": -0.737, "structure_is_from": "the Materials Project"}, {"formula": "Sc5Ge4", "space_group": "Pnma", "share_of_atoms": 0.4, "formation_energy_eV_per_atom": -0.927, "structure_is_from": "the Materials Project"}], "energy_above_that_mixture_meV_per_atom": -47}, "notes_on_the_results": {"notes": ["The relaxed crystal is itself among the listed phases, one from Alexandria.", "DFT often gives a metal weak moments that the real one lacks, so this one's may not be real."]}, "run_times": {"relaxation_and_ground_state": ["The learned potential PET-MAD, first guess at the structure, which DFT may not use (18 atoms): 9 s on 4 vCPUs (AMD EPYC).", "r²SCAN single point, 6 runs (18 atoms): from 26 s (36 k-points, spin-polarised) to 99 s (120 k-points, spin-polarised, light settings) on 4 vCPUs, summing to 6.9 min.", "r²SCAN single point, 4 runs (spin-polarised): from 17 s (18 atoms, 120 k-points, light settings) to 72 s (18 atoms, 280 k-points) on 16 vCPUs (AMD EPYC), summing to 2.8 min.", "r²SCAN single point, 2 runs (spin-polarised): 3 s (18 atoms, 120 k-points, light settings) and 7 s (36 atoms, 160 k-points) on one H100 GPU.", "r²SCAN relaxation (18 atoms, 150 k-points, spin-polarised, 5 steps): 5 s on one H100 GPU.", "r²SCAN relaxation, 2 runs (36 atoms, 72 k-points, spin-polarised, 6 steps): 2.7 to 2.9 min each on 16 vCPUs.", "r²SCAN single point, 2 runs (36 atoms, 60 k-points, spin-polarised, light settings): 92 s to 1.9 min each on 16 vCPUs (AMD EPYC).", "r²SCAN single point (36 atoms, 60 k-points, spin-polarised, light settings): 18 min on 4 vCPUs (Intel Xeon Platinum 8488C).", "r²SCAN single point with band energies (18 atoms, 320 k-points, bands at 234 k-points, spin-polarised): 89 s on 16 vCPUs (AMD EPYC).", "Together these used 5.2 vCPU-hours and 15 s of an H100."]}}